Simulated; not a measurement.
{"formula": "RaAg2SnS4", "space_group": "I222", "property": "electric field gradients and quadrupole couplings", "method": {"name": "r²SCAN+rVV10", "program": "dft", "known_error": "In our tests on 74 crystals, 83 quadrupole couplings of various elements lay typically 10% from the measured ones, and within 25% four times in five, though small ones can be far off."}, "notes": ["The gradients are for atoms at rest. Vzz is the tensor's principal value of largest size. A coupling is the size of eQVzz/h, for the isotope's tabulated quadrupole moment Q (Stone, IAEA, INDC(NDS)-0833, 2021).", "Spin–orbit coupling is left out, which can move the gradients at and beside Sn. In our tests it moved some heavy elements' by next to nothing, and Bi's in Bi₂Se₃ by over half.", "We haven't compared a gradient at Ra with measurement, so the known error doesn't cover it.", "The remaining notes are on the crystal's structure and ground state.", "Nearly all the compounds of Ra from which the hull is built are copies of like elements' compounds, so a missing competing phase is likelier than usual.", "r²SCAN+rVV10 puts Cu's and Ag's filled d levels too high, so such a compound's gap is typically 0.6 to 1.1 eV too narrow, and can close."], "caution": "Some of these results are doubtful; see the notes after them.", "values": {"sites": {"Ag": {"Vzz_1e21_V_per_m2": -15.8, "asymmetry": 0.39}, "Ra": {"Vzz_1e21_V_per_m2": 6.28, "asymmetry": 0.91}, "Sn": {"Vzz_1e21_V_per_m2": 0.27, "asymmetry": 0.17}, "S": {"Vzz_1e21_V_per_m2": 11.3, "asymmetry": 0.83, "Vzz_axis": "towards a neighbouring Sn", "isotope": "33S", "quadrupole_coupling_size_MHz": 19.0, "highest_NQR_line_MHz": 10.5}}}, "structure": {"cell": {"a": 6.823, "b": 7.263, "c": 8.29}, "sites": [["Ag", "4i", 0, 0, 0.3155], ["Ra", "2b", 0.5, 0, 0], ["Sn", "2d", 0, 0.5, 0], ["S", "8k", 0.2029, 0.309, 0.168]], "relaxed_in": "r²SCAN+rVV10", "starting_structure": "a guess, made by putting other elements into another crystal's structure, with its cell estimated from like compounds, by learned potentials and a fit to DFT's volumes"}, "ground_state": {"method": "r²SCAN+rVV10", "program": "dft", "energy_above_hull_meV_per_atom": 0, "magnetic_order": "none"}, "notes_on_the_results": {"notes": ["By Löwdin's projections, S's p orbital along the axis of Vzz holds 1.37 electrons, and the two across it 1.70 each on average. These counts move charge from anions to cations, so they compare only between sites with like neighbours, and to about 0.03 electron. In our tests such counts followed large changes of a gradient, but not always those of about 10%.", "Where the asymmetry is near 1, Vzz's sign and axis say little."]}, "run_times": {"this_property": ["r²SCAN+rVV10 single point with electric field gradients (8 atoms, 192 k-points): 41 s on 4 vCPUs (Intel Xeon).", "r²SCAN+rVV10 single point (8 atoms, 192 k-points): 59 s on 4 vCPUs (Intel Xeon).", "Together these used 6.7 vCPU-minutes."]}}